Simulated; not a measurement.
{"formula": "V6IrAl", "space_group": "Amm2", "property": "electric field gradients and quadrupole couplings", "method": {"name": "r²SCAN", "program": "dft", "known_error": "These runs use's own PAW data, which differ from the ground state's."}, "notes": ["The gradients are for atoms at rest. Vzz is the tensor's principal value of largest size. A coupling is the size of eQVzz/h, for the isotope's tabulated quadrupole moment Q (Stone, IAEA, INDC(NDS)-0833, 2021). A site's number counts its element's sites in the structure's order.", "Spin–orbit coupling is left out, which can move the gradients at and beside Ir. In our tests it moved some heavy elements' by next to nothing, and Bi's in Bi₂Se₃ by over half."], "caution": "Some of these results are doubtful; see the notes after them.", "structure": {"cell": {"a": 4.209, "b": 6.006, "c": 8.49}, "sites": [["V", "2a", 0, 0, 0], ["V", "2b", 0.5, 0, 0.2599], ["V", "4d", 0, 0.2358, 0.2557], ["V", "4e", 0.5, 0.2399, 0.0115], ["Ir", "2a", 0, 0, 0.5155], ["Al", "2b", 0.5, 0, 0.7607]], "relaxed_in": "r²SCAN", "starting_structure": "a calculated one from the Alexandria database"}, "values": {"sites": {"V1": {"Vzz_1e21_V_per_m2": 2.14, "asymmetry": 0.58, "isotope": "51V", "quadrupole_coupling_size_MHz": 2.69, "highest_NQR_line_MHz": 0.556}, "V2": {"Vzz_1e21_V_per_m2": 1.92, "asymmetry": 0.41, "isotope": "51V", "quadrupole_coupling_size_MHz": 2.41, "highest_NQR_line_MHz": 0.509}, "V3": {"Vzz_1e21_V_per_m2": -1.76, "asymmetry": 0.65, "isotope": "51V", "quadrupole_coupling_size_MHz": 2.21, "highest_NQR_line_MHz": 0.452}, "V4": {"Vzz_1e21_V_per_m2": 2.61, "asymmetry": 0.32, "isotope": "51V", "quadrupole_coupling_size_MHz": 3.28, "highest_NQR_line_MHz": 0.695}, "Ir": {"Vzz_1e21_V_per_m2": -5.91, "asymmetry": 0.46, "Vzz_axis": "along b", "isotope": "191Ir", "quadrupole_coupling_size_MHz": 117, "highest_NQR_line_MHz": 60.3}, "Al": {"Vzz_1e21_V_per_m2": 0.63, "asymmetry": 0.69, "isotope": "27Al", "quadrupole_coupling_size_MHz": 2.24, "highest_NQR_line_MHz": 0.623}}}, "ground_state": {"method": "r²SCAN", "program": "dft", "energy_above_hull_meV_per_atom": 81, "magnetic_order": "none"}, "notes_on_the_results": {"notes": ["By Löwdin's projections in the DFT code, Ir's d orbitals hold 7.84 electrons, and dxy + dx²−y² − (dxz + dyz)/2 − dz² is −0.02, with z along the axis of Vzz. These counts move charge from anions to cations, so they compare only between sites with like neighbours, and to about 0.03 electron. A positive imbalance makes Vzz more positive, but uneven p orbitals, which aren't counted, often outweigh it.", "The gradient at Ir is less sure than the known error says.", "At V1, V2, V3, V4 and Al, a coarser mesh of k-points may change the gradient by up to a quarter, or by 0.04 × 10²¹ V/m² where it is small.", "The remaining notes are on the crystal's structure and ground state.", "Another structure of this formula, one from OQMD in space group Pm-3, lies 51 meV per atom below the crystal."]}, "run_times": {"this_property": ["r²SCAN single point with electric field gradients (8 atoms, 3,920 k-points): 2.2 min on 4 vCPUs (Intel Xeon).", "r²SCAN single point with electric field gradients on a coarser k-mesh as a check (8 atoms, 1,728 k-points): 50 s on 4 vCPUs (Intel Xeon).", "r²SCAN single point (8 atoms, 768 k-points): 1.8 min on 4 vCPUs (Intel Xeon).", "Together these used 20 vCPU-minutes."]}}